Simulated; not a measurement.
{"material": "amorphous SiO₂/largely crystalline HfO₂ with an oxide layer of 75% Na and 25% Sn", "family": "dipole layers between amorphous silica and largely crystalline hafnia", "design": {"dopant": "Sn", "codopant": "Na", "share": 75}, "added_cations_1e14_per_cm2": {"Na": 5.44, "Sn": 1.81}, "method": "Learned potentials made this structure. NEP89 quenched the two films, and PET-MAD relaxed them, and then, with every mass set to 25 u, melted the middle of the stack at 5000 K, held it at 3200 K for 4.5 ps, cooled it to 1400 K in 9 ps and then to 100 K, and relaxed it. r²SCAN at 500 eV (PAW, Γ point, dipole correction) then relaxed it for up to 12 steps, towards 0.12 eV/Å. Atoms tagged 0 stayed where the potentials put them, and those tagged 2 moved as one body. The undoped stacks' and crystalline oxides' values were calculated beforehand in the DFT code, with the same PAW files. A threshold shift is the vacuum step of a blank, which is the same stack with a layer of HfO₂, less this stack's.", "check_against_measurements": "This method missed its check: for six elements, differences between mean shifts were 0.32 V off, where 0.25 was allowed and predicting no change gives 0.44. That supports a large change's direction, and not its size. The other quantities are unchecked. No measured shift was compared for Na. No measured shift was compared for Sn.", "limits": "There is no silicon channel, gate metal or fixed charge, and the layer was put at the interface by hand. The potentials have no explicit long-range electrostatics. PET-MAD's energies favour large dipoles more than r²SCAN's do, so it probably exaggerates differences between layers. The slab's free faces can set its gap. The melt's height is fixed by an assumed volume for each oxide, which the added thickness mostly repeats.", "note": "This is one small glass. Its step scatters from glass to glass by 0.6 to 1.2 V, depending on the layer, so only the mean of many is a prediction. A state's shares are as the DFT code divides it among the atoms, and another division would give other shares.", "zero_of_the_shifts": "The blank only adds HfO₂ to HfO₂, which should shift nothing, yet its vacuum step lies 0.26 ± 0.05 V from that of the stack with no layer, for an unknown cause. So the zero of these shifts is unsure by about that much, and those from the blank were mostly more negative than the measured ones.", "threshold_shift_of_all_cells_V": {"mean": -1.238, "standard_error": 0.077, "cells": 121, "mean_from_the_stack_with_no_layer": -0.966}, "r2SCAN": {"vacuum_step_hafnia_less_silica_eV": -0.206, "slab_gap_eV": 2.986, "highest_filled_state_shares": {"O": 0.92, "Si": 0.0, "Hf": 0.06, "Na": 0.02, "Sn": 0.0}, "lowest_empty_state_shares": {"O": 0.56, "Si": 0.04, "Hf": 0.09, "Na": 0.05, "Sn": 0.26}, "threshold_shift_V": -1.084, "largest_force_left_eV_per_angstrom": 0.633, "dopants": {"Na": {"effective_coordination_number": 3.83, "oxygen_bond_angstrom": 2.327, "share_of_its_oxygens_on_Si": 0.67, "share_of_its_oxygens_on_Hf": 0.38}, "Sn": {"effective_coordination_number": 5.33, "oxygen_bond_angstrom": 2.065, "share_of_its_oxygens_on_Si": 0.22, "share_of_its_oxygens_on_Hf": 0.67}}, "Si_O_Si_bridges": 45, "oxygens_on_one_Si": 6, "O_O_bonds": 0}, "structure_from_the_learned_potentials": {"cell_angstrom": [10.5, 10.5, 28.0], "elements": "O O O Si O Si Si Si Si O O O Si O O Si O O Si O Si O O Si O Si O Si O Si O O O O O Si O O Si O Si O O O O O O Si O O O O O O O Si O Si Si Si Si O Si O O O O O Si O O O O Hf O Hf Hf O O O O O O O O O Hf Hf O O O Hf O Hf O O O O Hf O Hf O O O Hf O Hf Hf O O O O Hf Hf Hf O Hf Hf O Hf O O O Hf Hf Hf O O O Hf O Hf O O O O O O O O Hf O O O O Na Sn O Na Na O O Na Na O Sn O Na O", "tags": "101001111001011111000011000010001111110101010010000100011110101101010100221221221222211121211122222122112111212212211112111122121221112121111222111111111111111", "positions_angstrom": [[3.053, 5.84, 9.856], [8.64, 5.703, 7.476], [2.261, 9.774, 8.954], [5.654, 4.928, 6.666], [6.681, 10.021, 8.776], [6.051, 0.983, 9.024], [0.069, 5.975, 13.282], [1.007, 8.558, 12.151], [1.871, 4.96, 9.241], [6.353, 4.644, 8.113], [8.553, 8.902, 7.358], [1.325, 4.027, 10.458], [1.719, 0.686, 8.457], [8.308, 0.849, 11.937], [7.462, 6.208, 11.729], [9.202, 10.126, 11.328], [4.68, 0.915, 9.852], [0.245, 9.954, 11.67], [2.967, 1.622, 5.888], [2.766, 3.223, 5.577], [8.082, 9.222, 8.855], [2.188, 3.916, 7.946], [7.729, 7.835, 9.674], [1.513, 2.497, 11.073], [8.873, 7.211, 5.329], [7.969, 4.474, 8.323], [9.904, 9.843, 5.317], [2.728, 4.519, 6.531], [9.652, 4.92, 12.396], [0.227, 0.651, 5.858], [0.451, 7.987, 6.699], [4.494, 1.259, 5.395], [7.597, 3.475, 12.007], [9.108, 10.098, 9.715], [8.433, 4.62, 9.858], [2.754, 8.321, 9.422], [1.33, 1.56, 9.737], [6.155, 8.603, 11.686], [8.563, 2.838, 5.935], [4.299, 5.758, 14.798], [8.208, 5.837, 5.906], [7.076, 1.918, 9.89], [2.876, 1.287, 7.482], [5.726, 1.679, 12.135], [8.455, 3.114, 7.549], [5.592, 3.574, 5.801], [0.576, 2.248, 12.297], [9.53, 8.482, 6.145], [0.432, 0.506, 7.474], [6.58, 5.996, 5.858], [1.726, 0.815, 5.196], [2.089, 8.326, 10.948], [4.114, 5.325, 6.792], [0.811, 6.047, 8.485], [7.326, 1.817, 5.52], [7.474, 7.784, 11.291], [3.134, 2.255, 11.535], [4.326, 1.192, 11.41], [4.527, 8.712, 11.638], [1.43, 6.865, 7.233], [7.196, 1.986, 11.512], [1.761, 5.754, 6.082], [8.347, 4.824, 11.472], [0.443, 7.031, 12.083], [8.563, 4.352, 5.25], [4.067, 7.758, 12.851], [5.712, 1.647, 7.634], [4.302, 8.328, 10.027], [5.797, 2.002, 6.063], [8.59, 8.74, 11.986], [2.737, 7.598, 7.863], [9.898, 2.016, 5.554], [8.098, 2.916, 20.991], [9.572, 9.915, 22.375], [7.015, 2.844, 17.007], [9.573, 2.915, 22.375], [1.734, 8.165, 21.272], [3.772, 9.299, 18.841], [0.368, 4.663, 22.743], [2.847, 6.415, 20.988], [1.383, 5.297, 13.967], [5.568, 6.417, 20.794], [8.426, 1.166, 22.804], [3.175, 4.665, 22.802], [8.096, 6.418, 20.991], [2.576, 7.647, 15.403], [2.903, 2.958, 18.195], [0.348, 8.132, 15.457], [0.367, 8.166, 22.746], [6.815, 4.674, 19.172], [5.567, 9.915, 20.794], [5.499, 10.066, 18.423], [2.449, 3.68, 16.436], [10.339, 6.626, 18.617], [0.321, 2.914, 20.787], [5.616, 1.165, 22.75], [2.85, 2.915, 20.987], [8.427, 8.167, 22.804], [4.321, 2.914, 22.378], [9.798, 6.83, 14.379], [6.985, 1.166, 21.279], [3.174, 1.166, 22.801], [1.166, 9.509, 16.934], [1.541, 1.492, 18.984], [6.986, 4.666, 21.277], [8.91, 1.133, 14.907], [5.406, 6.14, 18.577], [0.181, 9.89, 18.669], [0.318, 9.914, 20.788], [4.438, 1.548, 18.115], [0.319, 6.416, 20.789], [8.428, 4.668, 22.803], [5.935, 2.842, 18.683], [6.983, 8.167, 21.281], [1.737, 4.664, 21.272], [1.027, 6.627, 16.923], [10.393, 3.0, 18.737], [2.803, 8.298, 17.506], [3.669, 6.468, 17.606], [4.318, 9.915, 22.378], [9.37, 8.437, 18.722], [1.553, 4.268, 19.06], [9.485, 4.783, 18.84], [8.195, 4.679, 16.872], [1.735, 1.166, 21.271], [9.572, 6.416, 22.375], [6.494, 6.082, 16.944], [5.616, 4.665, 22.748], [9.151, 9.011, 15.906], [4.319, 6.414, 22.378], [5.571, 2.914, 20.793], [7.545, 8.068, 16.784], [8.95, 6.6, 17.096], [4.391, 4.205, 18.619], [3.174, 8.165, 22.8], [1.42, 8.105, 19.167], [0.367, 1.166, 22.743], [6.769, 1.085, 19.228], [1.123, 8.954, 13.717], [8.253, 4.579, 15.031], [8.337, 1.288, 16.692], [2.846, 9.916, 20.988], [8.095, 9.916, 20.991], [5.615, 8.165, 22.753], [4.015, 10.216, 12.016], [9.544, 3.103, 13.952], [4.579, 7.773, 14.873], [6.396, 8.107, 18.725], [2.926, 5.744, 12.182], [7.798, 9.774, 14.138], [9.512, 1.0, 18.396], [7.03, 10.15, 16.98], [0.553, 0.723, 13.882], [4.963, 6.426, 9.019], [4.519, 9.017, 16.486], [2.538, 5.55, 15.774], [6.586, 7.937, 14.93], [6.509, 5.537, 14.279], [9.615, 3.06, 16.906]]}, "structure_after_r2SCAN": {"cell_angstrom": [10.5, 10.5, 28.0], "elements": "O O O Si O Si Si Si Si O O O Si O O Si O O Si O Si O O Si O Si O Si O Si O O O O O Si O O Si O Si O O O O O O Si O O O O O O O Si O Si Si Si Si O Si O O O O O Si O O O O Hf O Hf Hf O O O O O O O O O Hf Hf O O O Hf O Hf O O O O Hf O Hf O O O Hf O Hf Hf O O O O Hf Hf Hf O Hf Hf O Hf O O O Hf Hf Hf O O O Hf O Hf O O O O O O O O Hf O O O O Na Sn O Na Na O O Na Na O Sn O Na O", "tags": "101001111001011111000011000010001111110101010010000100011110101101010100221221221222211121211122222122112111212212211112111122121221112121111222111111111111111", "positions_angstrom": [[3.107, 5.696, 9.838], [8.64, 5.703, 7.476], [2.269, 9.788, 8.963], [5.654, 4.928, 6.666], [6.681, 10.021, 8.776], [6.002, 0.955, 9.017], [-0.078, 5.775, 13.078], [0.88, 8.338, 11.998], [1.858, 4.923, 9.247], [6.353, 4.644, 8.113], [8.553, 8.902, 7.358], [1.286, 3.984, 10.462], [1.719, 0.686, 8.457], [8.334, 0.948, 11.881], [7.401, 6.196, 11.66], [9.176, 10.146, 11.361], [4.623, 0.828, 9.826], [0.21, 9.832, 11.692], [2.967, 1.622, 5.888], [2.766, 3.223, 5.577], [8.082, 9.222, 8.855], [2.188, 3.916, 7.946], [7.704, 7.816, 9.623], [1.496, 2.452, 11.068], [8.873, 7.211, 5.329], [7.969, 4.474, 8.323], [9.904, 9.843, 5.317], [2.728, 4.519, 6.531], [9.505, 4.673, 12.313], [0.227, 0.651, 5.858], [0.451, 7.987, 6.699], [4.494, 1.259, 5.395], [7.281, 3.504, 11.925], [9.099, 10.084, 9.737], [8.407, 4.569, 9.845], [2.732, 8.321, 9.38], [1.298, 1.55, 9.718], [6.118, 8.583, 11.644], [8.563, 2.838, 5.935], [4.204, 5.238, 14.255], [8.208, 5.837, 5.906], [6.989, 1.913, 9.877], [2.876, 1.287, 7.482], [5.667, 1.514, 12.124], [8.455, 3.114, 7.549], [5.592, 3.574, 5.801], [0.597, 2.086, 12.288], [9.53, 8.482, 6.145], [0.432, 0.506, 7.474], [6.58, 5.996, 5.858], [1.726, 0.815, 5.196], [1.93, 8.124, 10.784], [4.114, 5.325, 6.792], [0.811, 6.047, 8.485], [7.326, 1.817, 5.52], [7.434, 7.768, 11.23], [3.12, 2.205, 11.5], [4.264, 1.084, 11.389], [4.494, 8.633, 11.626], [1.43, 6.865, 7.233], [7.093, 1.95, 11.494], [1.761, 5.754, 6.082], [8.188, 4.759, 11.433], [0.161, 6.879, 11.871], [8.563, 4.352, 5.25], [4.056, 7.596, 12.757], [5.712, 1.647, 7.634], [4.249, 8.289, 10.018], [5.797, 2.002, 6.063], [8.519, 8.741, 11.942], [2.737, 7.598, 7.863], [9.898, 2.016, 5.554], [8.041, 2.005, 20.607], [9.514, 9.004, 21.992], [6.919, 1.875, 16.67], [9.516, 2.004, 21.992], [1.677, 7.254, 20.888], [4.217, 7.405, 18.756], [0.31, 3.752, 22.359], [2.79, 5.504, 20.604], [1.282, 5.111, 13.666], [5.511, 5.506, 20.41], [8.369, 0.255, 22.42], [3.118, 3.754, 22.418], [8.039, 5.507, 20.608], [2.633, 7.095, 15.182], [2.799, 2.193, 17.716], [0.58, 7.641, 15.277], [0.31, 7.254, 22.362], [6.697, 3.773, 18.77], [5.51, 9.004, 20.411], [5.441, 9.074, 18.128], [2.424, 2.974, 15.92], [10.383, 5.524, 18.274], [0.264, 2.003, 20.404], [5.558, 0.253, 22.367], [2.792, 2.004, 20.603], [8.37, 7.256, 22.42], [4.264, 2.003, 21.994], [9.669, 6.64, 14.205], [6.927, 0.255, 20.896], [3.117, 0.255, 22.417], [1.384, 8.805, 16.811], [1.507, 0.773, 18.527], [6.929, 3.755, 20.894], [8.961, 0.184, 14.66], [5.25, 5.355, 18.29], [-0.088, 8.817, 18.238], [0.261, 9.003, 20.405], [4.27, 0.66, 17.793], [0.262, 5.504, 20.405], [8.37, 3.756, 22.419], [5.79, 1.922, 18.323], [6.925, 7.255, 20.897], [1.679, 3.752, 20.888], [1.076, 5.91, 16.557], [10.312, 2.004, 18.402], [2.818, 7.351, 17.357], [3.663, 5.524, 16.992], [4.261, 9.003, 21.995], [9.275, 7.238, 18.588], [1.443, 3.504, 18.626], [9.376, 3.795, 18.543], [8.054, 3.756, 16.671], [1.678, 0.254, 20.888], [9.515, 5.504, 21.991], [6.475, 5.319, 16.732], [5.559, 3.753, 22.364], [9.453, 8.411, 16.331], [4.262, 5.502, 21.994], [5.513, 2.003, 20.41], [7.697, 7.121, 16.818], [9.03, 5.579, 16.756], [4.28, 3.374, 18.268], [3.117, 7.254, 22.416], [1.358, 7.211, 18.818], [0.309, 0.255, 22.359], [6.649, 0.178, 18.856], [1.195, 8.585, 13.565], [8.094, 3.782, 14.822], [8.305, 0.341, 16.426], [2.789, 9.004, 20.604], [8.038, 9.005, 20.607], [5.557, 7.254, 22.369], [3.895, 10.112, 11.98], [9.446, 2.456, 13.811], [4.608, 7.228, 14.714], [6.631, 7.219, 18.551], [3.067, 5.429, 12.119], [8.044, 8.718, 14.158], [9.425, 0.088, 18.193], [7.009, 9.181, 16.796], [0.852, 0.412, 13.801], [5.005, 6.358, 9.118], [4.424, 8.436, 16.43], [2.541, 4.887, 15.358], [6.577, 7.203, 14.875], [6.391, 4.84, 14.181], [9.518, 2.117, 16.575]]}, "run_times": ["melt and quench of 2 cells with the learned potential PET-MAD, 64 runs (159 atoms): 3,221 to 5,228 s each on 4 vCPUs (AMD EPYC, Intel Xeon).", "r²SCAN relaxation, 124 runs (159 atoms): 97 to 925 s each on 16 vCPUs (AMD EPYC, Intel Xeon).", "HSE06 single point, 4 runs (159 atoms): 355 to 766 s each on 16 vCPUs (AMD EPYC, Intel Xeon)."]}